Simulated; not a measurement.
{"formula": "Rb2NaTaS4", "space_group": "P-1", "property": "relaxed structure and formation energy", "method": {"name": "r²SCAN+rVV10", "program": "dft"}, "notes": ["A learned potential took the relaxation's first steps, and DFT finished it. No distortion of lower symmetry was looked for, except any that an order of spins or orbitals brings, so the crystal may be unstable against one.", "The values with spin–orbit coupling rest on a further run, with no atom moved. All the others leave it out.", "The hull is built from a list of measured and predicted phases of these elements, in the same method. Most of those were relaxed by a learned potential and then loosely by DFT, which in a few left the potential's cell as it was.", "In our tests the cohesive energies of 22 transition metals missed by 0.4 eV per atom on average, and a compound carries its elements' errors in proportion.", "A label such as Rb1 counts that element's sites, in the structure's order.", "The formation energy is relative to bcc Rb, bcc Na, bcc Ta and orthorhombic S₈.", "Our list of phases has no other structure of this formula, so none was compared.", "The gap in r²SCAN+rVV10 is typically 20 to 30% too narrow, by our tests."], "values": {"formation_energy_eV_per_atom": -1.449, "energy_above_hull_meV_per_atom": 0, "cohesive_energy_eV_per_atom": 4.38, "band_gap_eV": 2.87, "gap_is_direct": false, "least_direct_gap_eV": 3.08, "density_g_per_cm3": 3.56, "volume_Å3_per_atom": 29.37, "magnetic_order": "none", "formation_energy_with_spin_orbit_eV_per_atom": -1.448, "band_gap_with_spin_orbit_eV": 2.85, "least_direct_gap_with_spin_orbit_eV": 3.05, "dimensions_of_bonding": 3, "is_polar": false, "nearest_neighbours_Å": {"Ta–S": 2.25, "Na–S": 2.73, "Rb–S": 3.25}, "neighbours": {"Rb1": "7 S at 3.25 to 3.70 Å [1 more S at 4.17 Å]", "Rb2": "8 S at 3.42 to 3.72 Å", "Na": "5 S at 2.73 to 2.87 Å [distorted NaS₅ trigonal bipyramid]", "Ta": "4 S (1 at 2.25, 2 at 2.27 and 1 at 2.28 Å) [TaS₄ tetrahedron]", "S1 and S4": "1 Ta at 2.27 to 2.28 Å, 2 Na at 2.77 to 2.87 Å and 3 Rb at 3.39 to 3.72 Å", "S2": "1 Ta at 2.25 Å and 5 Rb at 3.25 to 3.64 Å", "S3": "1 Ta at 2.27 Å, 1 Na at 2.73 Å and 4 Rb at 3.42 to 3.67 Å"}, "shortest_distances_of_other_pairs_Å": {"Na–Ta": 3.5, "Na–Na": 3.82, "Rb–Na": 3.92}, "lowest_mixture_of_other_formulas": [{"formula": "Rb3TaS4", "space_group": "Pnma", "share_of_atoms": 0.667, "formation_energy_eV_per_atom": -1.5, "structure_is_from": "the Materials Project"}, {"formula": "Na3TaS4", "space_group": "Fdd2", "share_of_atoms": 0.333, "formation_energy_eV_per_atom": -1.339, "structure_is_from": "the Materials Project"}], "energy_above_that_mixture_meV_per_atom": -3}, "structure": {"cell": {"a": 7.063, "b": 7.082, "c": 9.47, "alpha": 92.19, "beta": 93.71, "gamma": 95.66}, "sites": [["Rb", "2i", 0.2053, 0.1329, 0.1535], ["Rb", "2i", 0.2664, 0.7063, 0.5029], ["Na", "2i", 0.2709, 0.6206, 0.9712], ["Ta", "2i", 0.261, 0.2291, 0.7333], ["S", "2i", 0.0009, 0.3349, 0.8294], ["S", "2i", 0.217, 0.2002, 0.4952], ["S", "2i", 0.3129, 0.946, 0.826], ["S", "2i", 0.4886, 0.5474, 0.2129]], "relaxed_in": "r²SCAN+rVV10", "before_relaxation": {"source": "a guess, made by putting other elements into another crystal's structure, and relaxing or resizing it with learned potentials", "space_group": "P-1", "cell": {"a": 7.163, "b": 7.174, "c": 9.509, "alpha": 92.02, "beta": 92.71, "gamma": 95.61}, "sites": [["Rb", "2i", 0.2138, 0.1357, 0.1525], ["Rb", "2i", 0.2644, 0.707, 0.4999], ["Na", "2i", 0.2645, 0.616, 0.9673], ["Ta", "2i", 0.2601, 0.2243, 0.7342], ["S", "2i", 0.0024, 0.3267, 0.8329], ["S", "2i", 0.2228, 0.2053, 0.4971], ["S", "2i", 0.3049, 0.9402, 0.8219], ["S", "2i", 0.4915, 0.5596, 0.2085]]}}, "notes_on_the_results": {"notes": ["Through its 5 S, Na shares edges with 2 Na and 1 Ta, and corners with 3 Ta. Through its 4 S, Ta shares an edge with 1 Na, and corners with 3 Na. That count leaves out Rb.", "The relaxed crystal is itself among the listed phases, one built by analogy with a form of Rb₂LiTaS₄.", "No moments survive from a start with parallel spins.", "The band gap is indirect, from the zone-boundary point k = (0.5, 0, −0.5) to the zone-boundary point k = (0.5, −0.5, 0). The least direct gap lies at the zone-boundary point k = (0, 0.5, −0.5). Here k is in the reciprocal axes of the conventional cell."], "on_the_method": {"known_error": "On compounds with a large volume per atom in our tests, it missed measured formation enthalpies by 0.06 eV per atom and volumes by 1.7% on average. Its competing phases and elements may have used any of our builds. Put on one zero, their energies agreed within 0.13 meV per atom in nine of ten, but about one magnetic run in fifty ended in another state."}}, "run_times": {"relaxation_and_ground_state": ["The learned potential PET-MAD, first guess at the structure, which DFT may not use (16 atoms): 15 s on 4 vCPUs (AMD EPYC).", "r²SCAN+rVV10 single point, 2 runs (16 atoms): 10 s (24 k-points, spin-polarised) and 14 s (90 k-points) on 16 vCPUs (Intel Xeon).", "r²SCAN+rVV10 single point (16 atoms, 18 k-points): 8 s on 4 vCPUs (AMD EPYC).", "r²SCAN+rVV10 relaxation (16 atoms, 24 k-points, 6 steps): 31 s on 16 vCPUs (Intel Xeon).", "r²SCAN+rVV10 single point with band energies, 3 runs (16 atoms, 24 k-points): from 14 s (bands at 30 k-points) to 19 s (bands at 92 k-points) on 16 vCPUs (Intel Xeon), summing to 50 s.", "r²SCAN+rVV10+SOC single point with band energies (16 atoms, 18 k-points, bands at 13 k-points): 18 s on 16 vCPUs (Intel Xeon).", "Together these used 34 vCPU-minutes."]}}